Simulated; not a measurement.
{"formula": "V2B", "space_group": "I4/mcm", "property": "optical response and colour of a metal", "method": {"name": "r²SCAN", "program": "dft", "known_error": "In our tests on 21 metals, its reflectance near 633 nm missed the measured one by 4 percentage points in the median, but by 19 to 28 in copper, TiN and AuAl₂, and in an earlier test by 38 in VN."}, "notes": ["The spectrum is that of independent particles, without local fields or spin–orbit coupling. The free electrons' damping isn't calculated, but taken as 0.1 eV. The transitions between bands are smeared by 0.1 eV, and their lifetimes, which would smooth peaks and dips, are left out.", "A reflectance is a flat surface's at normal incidence, and the colour is that of its mirror reflection in daylight. They and ε are means over polarisations. The film is free-standing and has that mean ε, and the sunlight is AM1.5G. The sphere is far smaller than the wavelength, and a value for a range is a mean over photon energy.", "The lowest plasmon is taken as the first energy at which ε₁ rises through zero with an ε₂ under 2, or under 5 if that zero is sharp. The strongest peak of energy loss can lie far higher. Over 8 eV ε₁ often grazes zero, so the plasmon can be many eV wide, and another zero could have counted. Its energy hasn't been tested against measurement."], "structure": {"cell": {"a": 5.326, "c": 4.401}, "sites": [["V", "8h", 0.1646, 0.6646, 0], ["B", "4a", 0, 0, 0.25]], "relaxed_in": "r²SCAN", "starting_structure": "a calculated one from the Alexandria database"}, "values": {"unscreened_plasma_energy_of_free_electrons_eV": 4.1, "least_unscreened_plasma_energy_over_polarisations_eV": 3.42, "polarisation_of_plasmon_and_onset": "along c", "lowest_plasmon_eV": 22.9, "interband_onset_eV": null, "reflectance_percent": {"450 nm": 56, "550 nm": 57, "633 nm": 59, "650 nm": 59}, "permittivity_at_633_nm": {"ε1": 3.3, "ε2": 32}, "interband_ε2": {"0.5 eV": 49, "0.75 eV": 40, "1 eV": 36, "1.25 eV": 31, "1.5 eV": 32, "2 eV": 31, "3 eV": 21, "5 eV": 14}, "colour_CIELAB": {"L*": 80, "a*": 1, "b*": 1, "C*": 2}, "sunlight_absorbed_by_an_opaque_piece_percent": 41, "daylight_through_a_10_nm_film_percent": 16, "width_of_hyperbolic_range_eV": 0.0, "absorption_of_a_small_sphere_in_water_um2_per_um3": {"400 to 700 nm": 10, "700 to 1350 nm": 3.7}, "mean_interband_ε2_from_800_to_2500_nm": 37}, "ground_state": {"method": "r²SCAN", "program": "dft", "energy_above_hull_meV_per_atom": 55, "magnetic_order": "none"}, "notes_on_the_results": {"notes": ["The free electrons' plasma energy is 4.10 eV (3.4 across c and 5.2 along c). The plasmon is given for light polarised along c, where the crystal conducts best. That polarisation's ε₁ first rises through zero at 1.55 eV, but with an ε₂ of 25 that is too damped to count as a plasmon. The lowest zero that is sharp, or has little loss, is the plasmon at 22.90 eV.", "For light polarised along c, the ε₂ of the transitions between bands is already over 1 at 0.3 eV, the lowest energy that is looked at, so no onset is given. A clear window, in which it stays under 1 just above the plasmon, is looked for only where the plasmon lies under 5 eV.", "At 633 nm, depending on the polarisation, it reflects 61% across c and 55% along c, a contrast of 5 points by the unrounded values.", "The absorption of a small sphere of it in water has no strong, clear peak between 0.5 and 5 eV, but rises to 37 μm² per μm³ by 5 eV. The sphere's plasmon needs ε₁ near −3.5 and a small ε₂.", "From 0.48 eV to 1.54 eV, ε₁ is negative for one polarisation and positive for another, and that is the widest of several such stretches. But to count as hyperbolic it has to be larger in size than ε₂ in both, and no such range is 0.05 eV wide. Within that stretch it comes nearest at 1.00 eV, where ε is 18 + 36i across c and −20 + 41i along c."]}, "run_times": {"this_property": ["r²SCAN single point with independent-particle optics (6 atoms, 10×10×10 k-mesh, 42 empty bands): 3.2 min on 4 vCPUs (AMD EPYC)."]}}